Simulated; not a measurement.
{"formula": "Ag2BiTe3", "space_group": "Cmcm", "property": "orbital make-up of the electronic states", "method": {"name": "r²SCAN+rVV10, with Löwdin's projections of the states", "program": "our DFT code", "known_error": "In our tests on 61 crystals, our DFT code and VASP agreed within 0.05 eV on a centre and 1 point on a share nine times in ten, but another choice of orbitals often changes a share by 10 to 60% of itself, and typically moves a centre by 0.1 eV, or by 0.3 for an early metal's d and 0.7 for a metal's p."}, "notes": ["Our DFT code projects the states on free atoms' orbitals, made orthogonal by Löwdin's method, and our own script averages over energy, so counts and shares are approximate.", "A shell's centre is the mean energy of the middle 80% of its filled states, over all its element's atoms, and its marks are the means around their 10% and 90% points. Its count includes its share of the bonds, so a formally empty shell has one too.", "Energies are from the Fermi level, and states are counted down to −12 eV, or −17 for Bi 6s, Bi 6p, Te 5s and Te 5p. A shell may have gaps between its marks, so its centre is a mean and needn't be a level. Weight in a distant band can pull a mark far out, and the centre too.", "Densities of states are of both spins, and are converged to about 5%, except beside narrow peaks and in dips. Those at the Fermi level are averaged over about 0.1 eV, so beside a steep edge they take in its tail.", "The rest of the states lies in shells that aren't named, such as most elements' outer s, or in no orbital, as between the atoms. Most metals' empty p shells aren't projected on, so their neighbours' counts and shares take in part of that weight.", "These states are calculated without spin–orbit coupling, which would split Bi 6p and Te 5p."], "caution": "The crystal's structure or ground state is in some doubt; see the notes after the results.", "values": {"filled_shells": {"Ag 4d": {"electrons_per_atom": 9.8, "centre_eV": -4.13, "lower_mark_eV": -4.8, "upper_mark_eV": -3.0}, "Bi 6s": {"electrons_per_atom": 1.9, "centre_eV": -11.11, "lower_mark_eV": -13.2, "upper_mark_eV": -5.1}, "Bi 6p": {"electrons_per_atom": 2.7, "centre_eV": null, "lower_mark_eV": null, "upper_mark_eV": -1.1}, "Te 5s": {"electrons_per_atom": 1.9, "centre_eV": -11.11, "lower_mark_eV": -12.6, "upper_mark_eV": -7.1}, "Te 5p": {"electrons_per_atom": 4.5, "centre_eV": -2.7, "lower_mark_eV": -5.1, "upper_mark_eV": -0.5}}, "states_at_the_fermi_level_per_eV_per_atom": 0.52, "mean_states_per_eV_per_atom_in_ranges_from_the_fermi_level": {"−1.5 to 0 eV": 0.61, "−0.3 to 0 eV": 0.55, "0 to 0.3 eV": 0.47, "0 to 1.5 eV": 0.27}, "shares_at_the_fermi_level_percent": {"Te 5p": 71, "Ag 4d": 13, "Bi 6p": 9, "Te 5s": 2, "Bi 6s": 1, "the rest": 4}, "states_at_the_fermi_level_per_eV_per_atom_of_its_element": {"Ag 4d": 0.21, "Bi 6s": 0.041, "Bi 6p": 0.29, "Te 5s": 0.018, "Te 5p": 0.74}}, "structure": {"cell": {"a": 6.02, "b": 18.041, "c": 6.087}, "sites": [["Ag", "4c", 0, 0.0782, 0.25], ["Ag", "4c", 0, 0.7533, 0.25], ["Bi", "4c", 0, 0.4102, 0.25], ["Te", "4c", 0, 0.243, 0.25], ["Te", "4c", 0, 0.5904, 0.25], ["Te", "4c", 0, 0.9164, 0.25]], "relaxed_in": "r²SCAN+rVV10", "starting_structure": "a calculated one from the Alexandria database"}, "ground_state": {"method": "r²SCAN+rVV10", "program": "our DFT code", "energy_above_hull_meV_per_atom": 81, "magnetic_order": "none"}, "notes_on_the_results": {"notes": ["Part of Bi 6p lies far down, among the s bands, which pull its lower mark down to −10.3 eV, and can pull its centre too, which comes out at −4.11 eV, so neither is given as a value.", "Within 1.5 eV of the Fermi level the density of states, per eV and atom and averaged over about 0.1 eV, is highest (0.67) at −1.00 eV. Within 1.5 eV of the Fermi level it is lowest (0.10) at +0.50 eV.", "The remaining notes are on the crystal's structure and ground state.", "The crystal's relaxation began in space group Cc with 12 atoms in the primitive cell, and ended within 0.03 Å of the higher symmetry of space group Cmcm.", "Started from a learned potential's guess instead, DFT relaxes the crystal into another form, with space group C2/c and 27.29 Å³ per atom, which is 32 meV per atom lower, and which the energy above the hull doesn't count."]}, "run_times": {"this_property": ["Our DFT code, r²SCAN+rVV10 single point with density of states (12 atoms, 6×6×6 k-mesh, 1,584-point k-mesh for the density of states): 6.0 min on 16 vCPUs (Intel Xeon)."]}}